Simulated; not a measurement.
{"title": "Diffusion of N through IrSi, as an interstitial", "series": ["Light impurities in IrSi, between the sites", "N in silicides, between the sites"], "method": "Plane-wave PAW DFT in VASP 6.6.1, in a neutral periodic cell of the ideal crystal, of fixed size, with no spin–orbit coupling. The supercells have no spin, though PBEsol tested the guest's main structures for a moment. The learned potentials PET-OMat-S 1.0 and PET-MAD-S 1.6 proposed structures and shaped the optimiser's steps, and give none of the values. r²SCAN relaxed them with quicker settings: a coarse 2×2×2 k-mesh, a smearing of 0.2 eV, a cutoff of 400 eV, and softer PAW datasets, some with fewer semicore shells. Those also gave the guest's force constants, by central differences with the host held still. Its final energies are single points at 500 eV, with the recommended or harder datasets, on a 5×5×5 mesh in the coarse mesh's density (Harris's energy), extrapolated from a smearing of 0.1 eV to none. For those each structure was given any symmetry that it had within 0.1 Å, and stretched to those datasets' lattice, which was relaxed at 800 eV. r²SCAN+rVV10, PBEsol and RPBE gave single points at those structures on the coarse mesh, stretched to each one's own lattice (for r²SCAN+rVV10 only to first order, by the pressure), and take r²SCAN's correction for the mesh and its force constants. Each relaxed its own gases and elements.", "search": "Between them the potentials found 24 forms and tried 132 paths. r²SCAN's runs on those that could matter numbered 37 for single points, 1 for relaxations and 3 for searches for saddles. Each new saddle that converged was followed down to its ends. Twenty random cases were searched again, harder and from another seed but with the same potentials. They gave no path that was over 0.02 eV (1%) lower. The guest may push out a host atom that stays near, but the crystal has no other defect. In a real film, grain boundaries are often much faster than the lattice.", "definitions": "A migration barrier is the highest saddle of the lowest path found on which the guest can travel without end in those directions, over its lowest form. Directions are on the conventional cell's three axes. The diffusivity is a lone interstitial's, from harmonic transition-state theory for each hop found, summed over the crystal's network of them. It counts only the guest's own vibrations, and leaves out the host's, tunnelling, recrossing, expansion, melting and changes of phase. The theory fails where a barrier is under a few kT, and an error of 0.1 eV is 0.75 decades at 400 °C. The activation energy and D₀ are those of the tangent to ln D against 1/kT. The permeability is the interstitials' steady flux times a film's thickness, with 1 bar of each named gas on one side and no guest on the other. It assumes a dilute solution, surfaces in equilibrium with the gases, and that no compound of the guest forms, so under a reactive gas it's only a coefficient, to be scaled down to the guest's real activity. A relaxation volume is the defect's swelling of the crystal at a fixed shape: the rise in the cell's pressure times its volume, over the bulk modulus for an even scaling of the perfect crystal. A free crystal's can differ much where the crystal is anisotropic or its atoms shift under pressure, and a small one even in sign. The strain energy is roughly what the even swelling would release, and hasn't been taken off.", "known_errors": "The main method was set against measurements of B, C, N or O in compounds: 1 of its activation energies was off by 8% (0.17 eV too high). That had too few cases for a verdict. Any other quantity here is unchecked. In tests, a still finer mesh moved barriers by up to 0.04 eV (3%) in eight cases, harder datasets at 600 eV by up to 0.01 eV (1%) in six, and a self-consistent density by as much in five. The fine mesh's own correction can be 0.2 eV (about 10%), so the path that the coarse one chose may not be quite the lowest. The cell's size wasn't tested. Relaxation volumes come from the coarse mesh, and were up to 12% off for five interstitials, and probably about 20% for copper's vacancy, though one doubtful test gave 50%. A hop that seemed to lie well under the highest had only one single point, which can miss its top.", "host": {"name": "IrSi", "structure": "MnP type", "space_group": "Pnma (62)", "r²SCAN lattice constants, Å": [5.548, 3.262, 6.273], "r²SCAN bulk modulus, under a uniform stretch with no relaxation, GPa": 263, "supercell": "96 sites, about 12 Å or more from their images", "formation energy, eV per atom": {"r²SCAN": -0.74, "r²SCAN+rVV10": -0.74, "PBEsol": -0.74, "RPBE": -0.68}, "r²SCAN mean Bader charges, e": {"Ir": -1.24, "Si": 1.24}}, "traps": "In r²SCAN, the Ir vacancy binds this guest by 1.69 eV. In r²SCAN, the Si vacancy binds this guest by 1.01 eV. That vacancy isn't a plain one: with the guest a host atom leaves its site. Such traps lower the effective diffusivity, but not the steady permeation by interstitials.", "values": {"migration barrier along [0 1 0], eV": {"static": {"r²SCAN": 1.23, "r²SCAN+rVV10": 1.23, "PBEsol": 1.12, "RPBE": 1.12}, "with zero-point energies": {"r²SCAN": 1.19, "r²SCAN+rVV10": 1.19, "PBEsol": 1.08, "RPBE": 1.08}}, "migration barrier in all three dimensions, eV": {"static": {"r²SCAN": 1.59, "r²SCAN+rVV10": 1.6, "PBEsol": 1.56, "RPBE": 1.41}, "with zero-point energies": {"r²SCAN": 1.54, "r²SCAN+rVV10": 1.56, "PBEsol": 1.51, "RPBE": 1.37}}, "agreement": "r²SCAN, r²SCAN+rVV10, PBEsol and RPBE put the lowest static barrier from 1.12 to 1.23 eV, a spread of 9% of r²SCAN's value.", "diffusivity in the fastest direction": {"direction, in r²SCAN at 400 °C": "along [0 1 0]", "log₁₀ D, with D in m²/s": {"100 °C": {"r²SCAN": -22.8, "r²SCAN+rVV10": -22.7, "PBEsol": -21.3, "RPBE": -21.3}, "400 °C": {"r²SCAN": -15.4, "r²SCAN+rVV10": -15.4, "PBEsol": -14.6, "RPBE": -14.6}, "800 °C": {"r²SCAN": -12.0, "r²SCAN+rVV10": -12.0, "PBEsol": -11.5, "RPBE": -11.5}}, "activation energy at 400 °C, eV": {"r²SCAN": 1.23, "r²SCAN+rVV10": 1.22, "PBEsol": 1.12, "RPBE": 1.12}, "log₁₀ D₀ at 400 °C, with D₀ in m²/s": {"r²SCAN": -6.3, "r²SCAN+rVV10": -6.3, "PBEsol": -6.3, "RPBE": -6.3}}, "diffusivity in the slowest direction": {"direction, in r²SCAN at 400 °C": "along [1 0 0]", "log₁₀ D, with D in m²/s": {"100 °C": {"r²SCAN": -27.0, "r²SCAN+rVV10": -27.2, "PBEsol": -26.6, "RPBE": -24.6}, "400 °C": {"r²SCAN": -17.6, "r²SCAN+rVV10": -17.6, "PBEsol": -17.3, "RPBE": -16.3}, "800 °C": {"r²SCAN": -13.2, "r²SCAN+rVV10": -13.3, "PBEsol": -12.9, "RPBE": -12.4}}, "activation energy at 400 °C, eV": {"r²SCAN": 1.56, "r²SCAN+rVV10": 1.58, "PBEsol": 1.55, "RPBE": 1.38}, "log₁₀ D₀ at 400 °C, with D₀ in m²/s": {"r²SCAN": -5.9, "r²SCAN+rVV10": -5.8, "PBEsol": -5.7, "RPBE": -5.9}}, "log₁₀ of the permeability in the fastest direction, in atoms m⁻¹ s⁻¹": {"under N₂": {"100 °C": {"r²SCAN": -22.9, "r²SCAN+rVV10": -21.6, "PBEsol": -19.9, "RPBE": -26.2}, "400 °C": {"r²SCAN": -4.8, "r²SCAN+rVV10": -4.1, "PBEsol": -3.2, "RPBE": -6.7}, "800 °C": {"r²SCAN": 3.6, "r²SCAN+rVV10": 4.0, "PBEsol": 4.6, "RPBE": 2.4}}, "under NH₃ and H₂": {"100 °C": {"r²SCAN": -26.1, "r²SCAN+rVV10": -24.9, "PBEsol": -26.5, "RPBE": -27.3}, "400 °C": {"r²SCAN": -4.1, "r²SCAN+rVV10": -3.4, "PBEsol": -4.3, "RPBE": -4.7}, "800 °C": {"r²SCAN": 6.3, "r²SCAN+rVV10": 6.7, "PBEsol": 6.2, "RPBE": 5.9}}}}, "the lowest form, in r²SCAN": {"form": "The guest lies 1.25 Å from the nearest site, which is one of Si.", "guest's nearest atoms' distances, Å": {"Si": [1.71], "Ir": [2.05, 2.05, 2.05]}, "guest's Bader charge, e": -1.36, "guest's Bader volume, Å³": 9.5, "quanta of the guest's vibrations, meV": [65, 80, 96], "relaxation volume, Å³": 8.6, "strain energy of the fixed cell, eV": 0.04, "atoms around the guest (x y z from it, Å)": "Si 1.71 0.00 -0.01; Ir -0.51 1.87 0.65; Ir -0.51 -1.87 0.65; Ir -0.57 0.00 -1.97; Si -1.56 0.00 2.08; Si -2.36 1.68 -1.06; Si -2.36 -1.68 -1.06; Ir 2.28 1.86 1.25; Ir 2.28 -1.86 1.25; Ir 2.23 0.00 -2.38; Si 0.49 1.69 2.92; Si 0.49 -1.69 2.92"}, "the highest saddle for travel along [0 1 0], in r²SCAN": {"on a hop in which": "the guest moves 1.68 Å", "form": "The guest lies 1.35 Å from the nearest site, which is one of Si.", "guest's nearest atoms' distances, Å": {"Si": [1.68, 1.68]}, "guest's Bader charge, e": -1.92, "guest's Bader volume, Å³": 10.9, "quanta of the guest's vibrations across the path, meV": [45, 121], "relaxation volume, Å³": 8.1, "strain energy of the fixed cell, eV": 0.04, "atoms around the guest (x y z from it, Å)": "Si -1.28 0.85 -0.67; Si 1.28 -0.85 0.67; Ir -0.03 1.04 1.99; Ir 0.03 -1.04 -1.99; Si -1.01 -2.49 -0.34; Si 1.01 2.49 0.34; Ir 0.02 -2.58 1.88; Ir -0.02 2.58 -1.88; Ir -2.79 0.93 1.28; Ir 2.79 -0.93 -1.28; Ir -2.75 -0.98 -1.33; Ir 2.75 0.99 1.33; Si -1.70 -0.77 2.70; Si 1.70 0.77 -2.70"}, "the highest saddle for travel in all three dimensions, in r²SCAN": {"on a hop in which": "the guest moves 1.6 Å", "form": "The guest lies 0.81 Å from the nearest site, which is one of Si. Site with no atom of its own within 0.7 Å: Si (0.8 Å from the guest). An atom of Si (1.6 Å from the guest) lies off the sites, or shares one.", "guest's nearest atoms' distances, Å": {"Si": [1.65], "Ir": [1.9]}, "guest's Bader charge, e": -1.4, "guest's Bader volume, Å³": 10.4, "quanta of the guest's vibrations across the path, meV": [31, 126], "relaxation volume, Å³": 10.0, "strain energy of the fixed cell, eV": 0.06, "atoms around the guest (x y z from it, Å)": "Si 0.98 0.00 1.33; Ir -1.12 0.00 -1.53; Ir -1.00 1.80 1.25; Ir -1.00 -1.80 1.25; Ir 1.69 0.00 -1.86; Si 2.74 1.62 -0.36; Si 2.74 -1.62 -0.36; Si -1.98 0.00 2.62; Ir 1.79 1.97 1.92; Ir 1.79 -1.97 1.92; Si -0.08 1.68 -2.86; Si -0.08 -1.68 -2.86; Si -2.84 1.67 -0.46; Si -2.84 -1.67 -0.46; Si 0.71 3.34 0.30; Si 0.71 -3.34 0.30"}, "path": {"about": "These hops can be repeated without end, with any steps between forms that differ by under 0.35 Å, which are taken to have no barrier and aren't listed. Energies here are r²SCAN's with the quicker settings, which can be 0.1 eV or more off, over form A, which is the lowest. A form with no energy wasn't fully relaxed in DFT, and its shape may be a learned potential's. A is in none of these hops, so the barrier includes their forms' height over it, and reaching them from A may cost more.", "forms": {"A": {"energy, eV": 0.0, "form": "The guest lies 1.25 Å from the nearest site, which is one of Si.", "guest's nearest atoms' distances, Å": {"Si": [1.71], "Ir": [2.05, 2.05, 2.05]}}, "B": {"energy, eV": null, "form": "The guest lies 1.2 Å from the nearest site, which is one of Si.", "guest's nearest atoms' distances, Å": {"Si": [1.74, 1.81, 1.81], "Ir": [2.02]}}}, "hops": [{"from": "B", "to": "B", "in which": "the guest moves 1.68 Å", "top, eV": 1.18}]}, "run_times": ["a perfect crystal, relaxed in r²SCAN in VASP, 4 runs (1 to 8 atoms): 74 to 867 s each on 32 vCPUs (AMD EPYC, Intel Xeon).", "a perfect crystal, relaxed in PBEsol in VASP, 3 runs (1 to 8 atoms): 35 to 683 s each on 32 vCPUs (AMD EPYC).", "a perfect crystal, relaxed in RPBE in VASP, 3 runs (1 to 8 atoms): 33 to 605 s each on 32 vCPUs (AMD EPYC, Intel Xeon).", "a perfect crystal, relaxed in r²SCAN+rVV10 in VASP, 3 runs (1 to 8 atoms): 77 to 1,125 s each on 32 vCPUs (AMD EPYC).", "a reference gas, relaxed in r²SCAN in VASP, with its vibrations, 3 runs (2 to 4 atoms): 197 to 542 s each on 16 vCPUs (AMD EPYC).", "a reference gas, relaxed in PBEsol in VASP, with its vibrations, 3 runs (2 to 4 atoms): 131 to 211 s each on 16 vCPUs (AMD EPYC).", "a reference gas, relaxed in RPBE in VASP, with its vibrations, 3 runs (2 to 4 atoms): 90 to 210 s each on 16 vCPUs (AMD EPYC).", "a reference gas, relaxed in r²SCAN+rVV10 in VASP, with its vibrations, 3 runs (2 to 4 atoms): 550 to 1,448 s each on 16 vCPUs (AMD EPYC).", "single points in r²SCAN and r²SCAN+rVV10 in VASP, with Bader charges by critic2, and r²SCAN's levels on the fine mesh, 5 runs (96 to 97 atoms): 1,524 to 4,045 s each on 32 vCPUs (AMD EPYC, Intel Xeon).", "a PBEsol single point in VASP, on the coarse mesh, 5 runs (96 to 97 atoms): 367 to 690 s each on 16 vCPUs (AMD EPYC, Intel Xeon).", "a RPBE single point in VASP, on the coarse mesh, 5 runs (96 to 97 atoms): 420 to 680 s each on 16 vCPUs (AMD EPYC, Intel Xeon).", "a search for forms and paths with the learned potential PET-OMat-S 1.0, which only proposes structures (97 atoms): 899 s on 8 vCPUs (Intel Xeon).", "a search for forms and paths with the learned potential PET-MAD-S 1.6, which only proposes structures (97 atoms): 1,817 s on 8 vCPUs (Intel Xeon).", "the choice of the next runs, with any further paths from the learned potential PET-OMat-S 1.0, 4 runs: 1 to 2 s each on 4 vCPUs (AMD EPYC, Intel Xeon).", "a r²SCAN single point in VASP, to screen a proposed structure, 37 runs (97 atoms): 293 to 933 s each on 16 vCPUs (AMD EPYC, Intel Xeon).", "a r²SCAN relaxation in VASP, with the guest's force constants (97 atoms): 1,991 s on 32 vCPUs (AMD EPYC).", "a r²SCAN search for a saddle in VASP, with the guest's force constants and a descent to its ends, 3 runs (97 atoms): 3,384 to 7,106 s each on 32 vCPUs (AMD EPYC, Intel Xeon).", "PBEsol single points in VASP, with and without spin, 2 runs (97 atoms): 1,258 to 1,394 s each on 16 vCPUs (AMD EPYC)."]}